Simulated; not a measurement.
{"series": "A film of polar (Pca2₁) Hf₀.₅Zr₀.₅O₂ (111), 6 cation planes thick, at the polar bulk's lattice, between Ir(111) electrodes", "what_changes": "the foreign atoms at the top face", "about": "These values are gathered from the members' own records, and the series may have further members that aren't given here. A pair of members is compared in the methods that have both. The methods disagree on it if two put it in opposite orders, each by more than any stated margin, and it's otherwise too close to tell if one is within that margin. Signs are counted likewise. A percentage is null where the mean size is within the margin. Agreement between methods doesn't show that they're right.", "quantities": [{"quantity": "the electron barrier at the top electrode, with the polarisation pointing towards it, with HSE06's band edges, in eV", "methods_and_checks": ["Each is a shorted, periodic stack at 0 K, relaxed in r²SCAN+rVV10 in VASP from one domain, with interfaces that the learned potential PET-MAD proposed. The other methods are single points on that structure. The electrodes are strained onto the film, by amounts and in cells that can differ between members. An alloy is one ordered arrangement. A stack with an electrode of pure Fe, Co or Ni has collinear spin, and any other has no spin, even if it's magnetic. A barrier is the distance from the Fermi level to the film's band edge, extrapolated to its outermost cations along the straight line of the electrostatic potential at its middle's atoms, whose slope is the field. In a polar (001) fluorite that line is fitted with a tail from each face, which falls to 31% a plane, so its field is the one that the middle would have without the faces' distortions. The values with HSE06's edges are r²SCAN+rVV10's, moved by HSE06's shift of the edge in the film's bulk, so for one bulk their changes are r²SCAN+rVV10's own. These ideal interfaces miss our marks against measured ones, which are rough, oxidised and full of defects. Our 52 barriers with HSE06's edges are a mean of 0.6 eV (28%) off, counting three that we couldn't calculate as wholly wrong, and their changes between electrodes 0.47 eV (94%), with 71% of signs right. In GaN the Fermi level always came out too near the valence band, by up to 1.2 eV. In our own tests, HSE06 in the whole stack differed from its edges alone by a mean of 0.15 eV, and by up to 0.7 (25%). An electrode twice as thick moved two stacks' barriers by up to 0.07 eV (3%), and Quantum ESPRESSO matched VASP's PBEsol barriers to a mean of 0.01 eV (under 1%). Faces of nearly the same energy can have very different barriers, and the search can miss a lower one. Between HfO₂, Hf₀.₅Zr₀.₅O₂ and ZrO₂ on one electrode, beyond the usual shift between those films, 30% of the barriers differed by over 0.25 eV (14% of their mean), and the worst by 2.5 eV, which can reverse the change on switching. So such a difference may come from the face that was found, and not from the film or electrode."], "members": [{"member": "1/2 F added for each outermost cation", "note": "The film is reconstructed at the face that the polarisation points towards, which can move a barrier by several tenths of an eV.", "HSE06's edges on r²SCAN+rVV10's line-up": 2.9}, {"member": "1/2 H added for each outermost cation", "HSE06's edges on r²SCAN+rVV10's line-up": 2.44}, {"member": "1/2 N added for each outermost cation", "note": "It has doubts on the k-mesh.", "HSE06's edges on r²SCAN+rVV10's line-up": 2.72}, {"member": "1/2 O added and 1/2 H added for each outermost cation", "note": "The film is reconstructed at the face that the polarisation points towards, which can move a barrier by several tenths of an eV.", "HSE06's edges on r²SCAN+rVV10's line-up": 3.36}, {"member": "1/2 O removed and 1/2 F added for each outermost cation", "HSE06's edges on r²SCAN+rVV10's line-up": 2.48}, {"member": "1/2 O removed and 1/2 N added for each outermost cation", "HSE06's edges on r²SCAN+rVV10's line-up": 2.16}, {"member": "no change", "HSE06's edges on r²SCAN+rVV10's line-up": 2.7}]}, {"quantity": "the electron barrier at the top electrode, with the polarisation pointing towards it, in eV", "methods_and_checks": ["Each is a shorted, periodic stack at 0 K, relaxed in r²SCAN+rVV10 in VASP from one domain, with interfaces that the learned potential PET-MAD proposed. The other methods are single points on that structure. The electrodes are strained onto the film, by amounts and in cells that can differ between members. An alloy is one ordered arrangement. A stack with an electrode of pure Fe, Co or Ni has collinear spin, and any other has no spin, even if it's magnetic. A barrier is the distance from the Fermi level to the film's band edge, extrapolated to its outermost cations along the straight line of the electrostatic potential at its middle's atoms, whose slope is the field. In a polar (001) fluorite that line is fitted with a tail from each face, which falls to 31% a plane, so its field is the one that the middle would have without the faces' distortions. These ideal interfaces miss our marks against measured ones, which are rough, oxidised and full of defects. Our 52 barriers with HSE06's edges are a mean of 0.6 eV (28%) off, counting three that we couldn't calculate as wholly wrong, and their changes between electrodes 0.47 eV (94%), with 71% of signs right. In GaN the Fermi level always came out too near the valence band, by up to 1.2 eV. In our own tests, HSE06 in the whole stack differed from its edges alone by a mean of 0.15 eV, and by up to 0.7 (25%). An electrode twice as thick moved two stacks' barriers by up to 0.07 eV (3%), and Quantum ESPRESSO matched VASP's PBEsol barriers to a mean of 0.01 eV (under 1%). Faces of nearly the same energy can have very different barriers, and the search can miss a lower one. Between HfO₂, Hf₀.₅Zr₀.₅O₂ and ZrO₂ on one electrode, beyond the usual shift between those films, 30% of the barriers differed by over 0.25 eV (14% of their mean), and the worst by 2.5 eV, which can reverse the change on switching. So such a difference may come from the face that was found, and not from the film or electrode."], "members": [{"member": "1/2 F added for each outermost cation", "note": "The film is reconstructed at the face that the polarisation points towards, which can move a barrier by several tenths of an eV.", "r²SCAN+rVV10": 2.48, "PBEsol": 2.14, "LDA": 2.08, "RPBE": 2.23, "TASK": 2.96}, {"member": "1/2 H added for each outermost cation", "r²SCAN+rVV10": 2.02, "PBEsol": 1.71, "LDA": 1.66, "RPBE": 1.8, "TASK": 2.44}, {"member": "1/2 N added for each outermost cation", "note": "It has doubts on the k-mesh.", "r²SCAN+rVV10": 2.3, "PBEsol": 1.99, "LDA": 1.94, "RPBE": 2.06, "TASK": 2.74}, {"member": "1/2 O added and 1/2 H added for each outermost cation", "note": "The film is reconstructed at the face that the polarisation points towards, which can move a barrier by several tenths of an eV.", "r²SCAN+rVV10": 2.93, "PBEsol": 2.55, "LDA": 2.48, "RPBE": 2.62, "TASK": 3.45}, {"member": "1/2 O removed and 1/2 F added for each outermost cation", "r²SCAN+rVV10": 2.06, "PBEsol": 1.76, "LDA": 1.7, "RPBE": 1.84, "TASK": 2.46}, {"member": "1/2 O removed and 1/2 N added for each outermost cation", "r²SCAN+rVV10": 1.74, "PBEsol": 1.49, "LDA": 1.44, "RPBE": 1.55, "TASK": 2.11}, {"member": "no change", "r²SCAN+rVV10": 2.28, "PBEsol": 1.97, "LDA": 1.91, "RPBE": 2.04, "TASK": 2.71}], "agreement": {"margin": 0.05, "all methods": {"on_each_member's_sign": {"agree": 7, "disagree": 0}, "on_each_pair's_order": {"agree": 19, "disagree": 0}}, "PBEsol against r²SCAN+rVV10": {"on_each_member's_sign": {"agree": 7, "disagree": 0}, "on_each_pair's_order": {"agree": 19, "disagree": 0}, "mean_difference": -0.314, "mean_absolute_difference_as_percent_of_the_mean_size": 13.9, "mean_absolute_difference_in_changes_between_members_as_percent_of_their_mean_size": 9.9}, "LDA against r²SCAN+rVV10": {"on_each_member's_sign": {"agree": 7, "disagree": 0}, "on_each_pair's_order": {"agree": 19, "disagree": 0}, "mean_difference": -0.371, "mean_absolute_difference_as_percent_of_the_mean_size": 16.4, "mean_absolute_difference_in_changes_between_members_as_percent_of_their_mean_size": 11.4}, "RPBE against r²SCAN+rVV10": {"on_each_member's_sign": {"agree": 7, "disagree": 0}, "on_each_pair's_order": {"agree": 19, "disagree": 0}, "mean_difference": -0.239, "mean_absolute_difference_as_percent_of_the_mean_size": 10.6, "mean_absolute_difference_in_changes_between_members_as_percent_of_their_mean_size": 9.3}, "TASK against r²SCAN+rVV10": {"on_each_member's_sign": {"agree": 7, "disagree": 0}, "on_each_pair's_order": {"agree": 19, "disagree": 0}, "mean_difference": 0.437, "mean_absolute_difference_as_percent_of_the_mean_size": 19.4, "mean_absolute_difference_in_changes_between_members_as_percent_of_their_mean_size": 13.3}}}, {"quantity": "the electron barrier at the top electrode, with the polarisation pointing away from it, with HSE06's band edges, in eV", "methods_and_checks": ["Each is a shorted, periodic stack at 0 K, relaxed in r²SCAN+rVV10 in VASP from one domain, with interfaces that the learned potential PET-MAD proposed. The other methods are single points on that structure. The electrodes are strained onto the film, by amounts and in cells that can differ between members. An alloy is one ordered arrangement. A stack with an electrode of pure Fe, Co or Ni has collinear spin, and any other has no spin, even if it's magnetic. A barrier is the distance from the Fermi level to the film's band edge, extrapolated to its outermost cations along the straight line of the electrostatic potential at its middle's atoms, whose slope is the field. In a polar (001) fluorite that line is fitted with a tail from each face, which falls to 31% a plane, so its field is the one that the middle would have without the faces' distortions. The values with HSE06's edges are r²SCAN+rVV10's, moved by HSE06's shift of the edge in the film's bulk, so for one bulk their changes are r²SCAN+rVV10's own. These ideal interfaces miss our marks against measured ones, which are rough, oxidised and full of defects. Our 52 barriers with HSE06's edges are a mean of 0.6 eV (28%) off, counting three that we couldn't calculate as wholly wrong, and their changes between electrodes 0.47 eV (94%), with 71% of signs right. In GaN the Fermi level always came out too near the valence band, by up to 1.2 eV. In our own tests, HSE06 in the whole stack differed from its edges alone by a mean of 0.15 eV, and by up to 0.7 (25%). An electrode twice as thick moved two stacks' barriers by up to 0.07 eV (3%), and Quantum ESPRESSO matched VASP's PBEsol barriers to a mean of 0.01 eV (under 1%). Faces of nearly the same energy can have very different barriers, and the search can miss a lower one. Between HfO₂, Hf₀.₅Zr₀.₅O₂ and ZrO₂ on one electrode, beyond the usual shift between those films, 30% of the barriers differed by over 0.25 eV (14% of their mean), and the worst by 2.5 eV, which can reverse the change on switching. So such a difference may come from the face that was found, and not from the film or electrode."], "members": [{"member": "1/2 F added for each outermost cation", "note": "The film is reconstructed at the face that the polarisation points towards, which can move a barrier by several tenths of an eV.", "HSE06's edges on r²SCAN+rVV10's line-up": 2.77}, {"member": "1/2 H added for each outermost cation", "HSE06's edges on r²SCAN+rVV10's line-up": 2.63}, {"member": "1/2 N added for each outermost cation", "note": "It has doubts on the k-mesh.", "HSE06's edges on r²SCAN+rVV10's line-up": 3.25}, {"member": "1/2 O added and 1/2 H added for each outermost cation", "note": "The film is reconstructed at the face that the polarisation points towards, which can move a barrier by several tenths of an eV.", "HSE06's edges on r²SCAN+rVV10's line-up": 3.01}, {"member": "1/2 O removed and 1/2 F added for each outermost cation", "HSE06's edges on r²SCAN+rVV10's line-up": 2.25}, {"member": "1/2 O removed and 1/2 N added for each outermost cation", "HSE06's edges on r²SCAN+rVV10's line-up": 2.42}, {"member": "no change", "HSE06's edges on r²SCAN+rVV10's line-up": 2.56}]}, {"quantity": "the electron barrier at the top electrode, with the polarisation pointing away from it, in eV", "methods_and_checks": ["Each is a shorted, periodic stack at 0 K, relaxed in r²SCAN+rVV10 in VASP from one domain, with interfaces that the learned potential PET-MAD proposed. The other methods are single points on that structure. The electrodes are strained onto the film, by amounts and in cells that can differ between members. An alloy is one ordered arrangement. A stack with an electrode of pure Fe, Co or Ni has collinear spin, and any other has no spin, even if it's magnetic. A barrier is the distance from the Fermi level to the film's band edge, extrapolated to its outermost cations along the straight line of the electrostatic potential at its middle's atoms, whose slope is the field. In a polar (001) fluorite that line is fitted with a tail from each face, which falls to 31% a plane, so its field is the one that the middle would have without the faces' distortions. These ideal interfaces miss our marks against measured ones, which are rough, oxidised and full of defects. Our 52 barriers with HSE06's edges are a mean of 0.6 eV (28%) off, counting three that we couldn't calculate as wholly wrong, and their changes between electrodes 0.47 eV (94%), with 71% of signs right. In GaN the Fermi level always came out too near the valence band, by up to 1.2 eV. In our own tests, HSE06 in the whole stack differed from its edges alone by a mean of 0.15 eV, and by up to 0.7 (25%). An electrode twice as thick moved two stacks' barriers by up to 0.07 eV (3%), and Quantum ESPRESSO matched VASP's PBEsol barriers to a mean of 0.01 eV (under 1%). Faces of nearly the same energy can have very different barriers, and the search can miss a lower one. Between HfO₂, Hf₀.₅Zr₀.₅O₂ and ZrO₂ on one electrode, beyond the usual shift between those films, 30% of the barriers differed by over 0.25 eV (14% of their mean), and the worst by 2.5 eV, which can reverse the change on switching. So such a difference may come from the face that was found, and not from the film or electrode."], "members": [{"member": "1/2 F added for each outermost cation", "note": "The film is reconstructed at the face that the polarisation points towards, which can move a barrier by several tenths of an eV.", "r²SCAN+rVV10": 2.35, "PBEsol": 2.04, "LDA": 1.98, "RPBE": 2.11, "TASK": 2.8}, {"member": "1/2 H added for each outermost cation", "r²SCAN+rVV10": 2.21, "PBEsol": 1.87, "LDA": 1.81, "RPBE": 1.96, "TASK": 2.67}, {"member": "1/2 N added for each outermost cation", "note": "It has doubts on the k-mesh.", "r²SCAN+rVV10": 2.83, "PBEsol": 2.47, "LDA": 2.41, "RPBE": 2.54, "TASK": 3.34}, {"member": "1/2 O added and 1/2 H added for each outermost cation", "note": "The film is reconstructed at the face that the polarisation points towards, which can move a barrier by several tenths of an eV.", "r²SCAN+rVV10": 2.59, "PBEsol": 2.24, "LDA": 2.18, "RPBE": 2.32, "TASK": 3.09}, {"member": "1/2 O removed and 1/2 F added for each outermost cation", "r²SCAN+rVV10": 1.82, "PBEsol": 1.55, "LDA": 1.49, "RPBE": 1.61, "TASK": 2.2}, {"member": "1/2 O removed and 1/2 N added for each outermost cation", "r²SCAN+rVV10": 1.99, "PBEsol": 1.71, "LDA": 1.66, "RPBE": 1.77, "TASK": 2.38}, {"member": "no change", "r²SCAN+rVV10": 2.14, "PBEsol": 1.84, "LDA": 1.78, "RPBE": 1.9, "TASK": 2.57}], "agreement": {"margin": 0.05, "all methods": {"on_each_member's_sign": {"agree": 7, "disagree": 0}, "on_each_pair's_order": {"agree": 20, "disagree": 0}}, "PBEsol against r²SCAN+rVV10": {"on_each_member's_sign": {"agree": 7, "disagree": 0}, "on_each_pair's_order": {"agree": 20, "disagree": 0}, "mean_difference": -0.316, "mean_absolute_difference_as_percent_of_the_mean_size": 13.9, "mean_absolute_difference_in_changes_between_members_as_percent_of_their_mean_size": 10.1}, "LDA against r²SCAN+rVV10": {"on_each_member's_sign": {"agree": 7, "disagree": 0}, "on_each_pair's_order": {"agree": 20, "disagree": 0}, "mean_difference": -0.374, "mean_absolute_difference_as_percent_of_the_mean_size": 16.4, "mean_absolute_difference_in_changes_between_members_as_percent_of_their_mean_size": 10.6}, "RPBE against r²SCAN+rVV10": {"on_each_member's_sign": {"agree": 7, "disagree": 0}, "on_each_pair's_order": {"agree": 21, "disagree": 0}, "mean_difference": -0.246, "mean_absolute_difference_as_percent_of_the_mean_size": 10.8, "mean_absolute_difference_in_changes_between_members_as_percent_of_their_mean_size": 7.9}, "TASK against r²SCAN+rVV10": {"on_each_member's_sign": {"agree": 7, "disagree": 0}, "on_each_pair's_order": {"agree": 21, "disagree": 0}, "mean_difference": 0.446, "mean_absolute_difference_as_percent_of_the_mean_size": 19.6, "mean_absolute_difference_in_changes_between_members_as_percent_of_their_mean_size": 14.4}}}, {"quantity": "the upward polarisation in the film's middle, as a share of the bulk's at the same strain, after relaxing from the upward state", "methods_and_checks": ["Each is a shorted, periodic stack at 0 K, relaxed in r²SCAN+rVV10 in VASP from one domain, with interfaces that the learned potential PET-MAD proposed. The other methods are single points on that structure. The electrodes are strained onto the film, by amounts and in cells that can differ between members. An alloy is one ordered arrangement. A stack with an electrode of pure Fe, Co or Ni has collinear spin, and any other has no spin, even if it's magnetic. The barriers' changes on switching also miss our mark. Eight are a mean of 0.7 eV (130%) from measured ones, which is worse than guessing no change. SrRuO₃'s screening length on BaTiO₃ is 2.1 and 3.4 times two measured ones. An electrode twice as thick moved two stacks' changes by 0.05 eV (14 and 10%). Faces of nearly the same energy can have very different barriers, and the search can miss a lower one. Between HfO₂, Hf₀.₅Zr₀.₅O₂ and ZrO₂ on one electrode, beyond the usual shift between those films, 30% of the barriers differed by over 0.25 eV (14% of their mean), and the worst by 2.5 eV, which can reverse the change on switching. So such a difference may come from the face that was found, and not from the film or electrode."], "members": [{"member": "1/2 F added for each outermost cation", "note": "The film is reconstructed at the face that the polarisation points towards, which can move a barrier by several tenths of an eV.", "r²SCAN+rVV10": 1.18}, {"member": "1/2 H added for each outermost cation", "r²SCAN+rVV10": 1.01}, {"member": "1/2 N added for each outermost cation", "note": "It has doubts on the k-mesh.", "r²SCAN+rVV10": 1.11}, {"member": "1/2 O added and 1/2 H added for each outermost cation", "note": "The film is reconstructed at the face that the polarisation points towards, which can move a barrier by several tenths of an eV.", "r²SCAN+rVV10": 1.29}, {"member": "1/2 O removed and 1/2 F added for each outermost cation"}, {"member": "1/2 O removed and 1/2 N added for each outermost cation", "r²SCAN+rVV10": 0.9}, {"member": "no change", "r²SCAN+rVV10": 1.06}]}, {"quantity": "the downward polarisation in the film's middle, as a share of the bulk's at the same strain, after relaxing from the downward state", "methods_and_checks": ["Each is a shorted, periodic stack at 0 K, relaxed in r²SCAN+rVV10 in VASP from one domain, with interfaces that the learned potential PET-MAD proposed. The other methods are single points on that structure. The electrodes are strained onto the film, by amounts and in cells that can differ between members. An alloy is one ordered arrangement. A stack with an electrode of pure Fe, Co or Ni has collinear spin, and any other has no spin, even if it's magnetic. The barriers' changes on switching also miss our mark. Eight are a mean of 0.7 eV (130%) from measured ones, which is worse than guessing no change. SrRuO₃'s screening length on BaTiO₃ is 2.1 and 3.4 times two measured ones. An electrode twice as thick moved two stacks' changes by 0.05 eV (14 and 10%). Faces of nearly the same energy can have very different barriers, and the search can miss a lower one. Between HfO₂, Hf₀.₅Zr₀.₅O₂ and ZrO₂ on one electrode, beyond the usual shift between those films, 30% of the barriers differed by over 0.25 eV (14% of their mean), and the worst by 2.5 eV, which can reverse the change on switching. So such a difference may come from the face that was found, and not from the film or electrode."], "members": [{"member": "1/2 F added for each outermost cation", "note": "The film is reconstructed at the face that the polarisation points towards, which can move a barrier by several tenths of an eV.", "r²SCAN+rVV10": 0.95}, {"member": "1/2 H added for each outermost cation", "r²SCAN+rVV10": 1.03}, {"member": "1/2 N added for each outermost cation", "note": "It has doubts on the k-mesh.", "r²SCAN+rVV10": 0.81}, {"member": "1/2 O added and 1/2 H added for each outermost cation", "note": "The film is reconstructed at the face that the polarisation points towards, which can move a barrier by several tenths of an eV.", "r²SCAN+rVV10": 0.9}, {"member": "1/2 O removed and 1/2 F added for each outermost cation", "r²SCAN+rVV10": 1.12}, {"member": "1/2 O removed and 1/2 N added for each outermost cation", "r²SCAN+rVV10": 1.06}]}, {"quantity": "the top electrode's electron barrier with the polarisation pointing away from it, less that with it pointing towards it, in eV", "methods_and_checks": ["Each is a shorted, periodic stack at 0 K, relaxed in r²SCAN+rVV10 in VASP from one domain, with interfaces that the learned potential PET-MAD proposed. The other methods are single points on that structure. The electrodes are strained onto the film, by amounts and in cells that can differ between members. An alloy is one ordered arrangement. A stack with an electrode of pure Fe, Co or Ni has collinear spin, and any other has no spin, even if it's magnetic. A barrier is the distance from the Fermi level to the film's band edge, extrapolated to its outermost cations along the straight line of the electrostatic potential at its middle's atoms, whose slope is the field. In a polar (001) fluorite that line is fitted with a tail from each face, which falls to 31% a plane, so its field is the one that the middle would have without the faces' distortions. A cubic electrode on a perovskite starts from one registry in both polarities, and otherwise each polarity has its own lowest interfaces. A change in their bonding can outweigh the imperfect screening, and reverse the sign. The barriers' changes on switching also miss our mark. Eight are a mean of 0.7 eV (130%) from measured ones, which is worse than guessing no change. SrRuO₃'s screening length on BaTiO₃ is 2.1 and 3.4 times two measured ones. An electrode twice as thick moved two stacks' changes by 0.05 eV (14 and 10%). Faces of nearly the same energy can have very different barriers, and the search can miss a lower one. Between HfO₂, Hf₀.₅Zr₀.₅O₂ and ZrO₂ on one electrode, beyond the usual shift between those films, 30% of the barriers differed by over 0.25 eV (14% of their mean), and the worst by 2.5 eV, which can reverse the change on switching. So such a difference may come from the face that was found, and not from the film or electrode."], "members": [{"member": "1/2 F added for each outermost cation", "note": "The film is reconstructed at the face that the polarisation points towards, which can move a barrier by several tenths of an eV."}, {"member": "1/2 H added for each outermost cation", "r²SCAN+rVV10": 0.19, "LDA": 0.15, "TASK": 0.23}, {"member": "1/2 N added for each outermost cation", "note": "It has doubts on the k-mesh."}, {"member": "1/2 O added and 1/2 H added for each outermost cation", "note": "The film is reconstructed at the face that the polarisation points towards, which can move a barrier by several tenths of an eV.", "r²SCAN+rVV10": -0.35, "PBEsol": -0.31, "LDA": -0.31, "RPBE": -0.31, "TASK": -0.36}, {"member": "1/2 O removed and 1/2 F added for each outermost cation", "r²SCAN+rVV10": -0.23, "PBEsol": -0.21, "LDA": -0.21, "RPBE": -0.23}, {"member": "1/2 O removed and 1/2 N added for each outermost cation"}, {"member": "no change", "r²SCAN+rVV10": -0.14, "RPBE": -0.14, "TASK": -0.14}]}, {"quantity": "the top electrode's effective screening length, in Å", "methods_and_checks": ["Each is a shorted, periodic stack at 0 K, relaxed in r²SCAN+rVV10 in VASP from one domain, with interfaces that the learned potential PET-MAD proposed. The other methods are single points on that structure. The electrodes are strained onto the film, by amounts and in cells that can differ between members. An alloy is one ordered arrangement. A stack with an electrode of pure Fe, Co or Ni has collinear spin, and any other has no spin, even if it's magnetic. A barrier is the distance from the Fermi level to the film's band edge, extrapolated to its outermost cations along the straight line of the electrostatic potential at its middle's atoms, whose slope is the field. In a polar (001) fluorite that line is fitted with a tail from each face, which falls to 31% a plane, so its field is the one that the middle would have without the faces' distortions. The effective screening length is ε₀ times the barrier's change on switching, over the displacement field's. A cubic electrode on a perovskite starts from one registry in both polarities, and otherwise each polarity has its own lowest interfaces. A change in their bonding can outweigh the imperfect screening, and reverse the sign. The barriers' changes on switching also miss our mark. Eight are a mean of 0.7 eV (130%) from measured ones, which is worse than guessing no change. SrRuO₃'s screening length on BaTiO₃ is 2.1 and 3.4 times two measured ones. An electrode twice as thick moved two stacks' changes by 0.05 eV (14 and 10%). Faces of nearly the same energy can have very different barriers, and the search can miss a lower one. Between HfO₂, Hf₀.₅Zr₀.₅O₂ and ZrO₂ on one electrode, beyond the usual shift between those films, 30% of the barriers differed by over 0.25 eV (14% of their mean), and the worst by 2.5 eV, which can reverse the change on switching. So such a difference may come from the face that was found, and not from the film or electrode."], "members": [{"member": "1/2 F added for each outermost cation", "note": "The film is reconstructed at the face that the polarisation points towards, which can move a barrier by several tenths of an eV."}, {"member": "1/2 H added for each outermost cation", "r²SCAN+rVV10": 0.026}, {"member": "1/2 N added for each outermost cation", "note": "It has doubts on the k-mesh."}, {"member": "1/2 O added and 1/2 H added for each outermost cation", "note": "The film is reconstructed at the face that the polarisation points towards, which can move a barrier by several tenths of an eV.", "r²SCAN+rVV10": -0.043}, {"member": "1/2 O removed and 1/2 F added for each outermost cation", "r²SCAN+rVV10": -0.03}, {"member": "1/2 O removed and 1/2 N added for each outermost cation"}, {"member": "no change", "r²SCAN+rVV10": -0.018}]}, {"quantity": "the built-in voltage, as the top's electron barrier less the bottom's at no displacement field, in V", "methods_and_checks": ["Each is a shorted, periodic stack at 0 K, relaxed in r²SCAN+rVV10 in VASP from one domain, with interfaces that the learned potential PET-MAD proposed. The other methods are single points on that structure. The electrodes are strained onto the film, by amounts and in cells that can differ between members. An alloy is one ordered arrangement. A stack with an electrode of pure Fe, Co or Ni has collinear spin, and any other has no spin, even if it's magnetic. A barrier is the distance from the Fermi level to the film's band edge, extrapolated to its outermost cations along the straight line of the electrostatic potential at its middle's atoms, whose slope is the field. In a polar (001) fluorite that line is fitted with a tail from each face, which falls to 31% a plane, so its field is the one that the middle would have without the faces' distortions. The four built-in voltages that we checked against measurements were a mean of 1.3 V (about 190%) off, and two had the wrong sign. Faces of nearly the same energy can have very different barriers, and the search can miss a lower one. Between HfO₂, Hf₀.₅Zr₀.₅O₂ and ZrO₂ on one electrode, beyond the usual shift between those films, 30% of the barriers differed by over 0.25 eV (14% of their mean), and the worst by 2.5 eV, which can reverse the change on switching. So such a difference may come from the face that was found, and not from the film or electrode."], "members": [{"member": "1/2 F added for each outermost cation", "note": "The film is reconstructed at the face that the polarisation points towards, which can move a barrier by several tenths of an eV."}, {"member": "1/2 H added for each outermost cation", "r²SCAN+rVV10": -0.08, "PBEsol": -0.09, "LDA": -0.09, "RPBE": -0.08, "TASK": -0.07}, {"member": "1/2 N added for each outermost cation", "note": "It has doubts on the k-mesh.", "r²SCAN+rVV10": 0.36, "PBEsol": 0.33, "LDA": 0.34, "RPBE": 0.33, "TASK": 0.41}, {"member": "1/2 O added and 1/2 H added for each outermost cation", "note": "The film is reconstructed at the face that the polarisation points towards, which can move a barrier by several tenths of an eV.", "r²SCAN+rVV10": 0.43, "PBEsol": 0.38, "LDA": 0.38, "RPBE": 0.38, "TASK": 0.5}, {"member": "1/2 O removed and 1/2 F added for each outermost cation", "r²SCAN+rVV10": -0.21, "PBEsol": -0.2, "LDA": -0.2, "RPBE": -0.19, "TASK": -0.24}, {"member": "1/2 O removed and 1/2 N added for each outermost cation", "r²SCAN+rVV10": -0.33, "PBEsol": -0.29, "RPBE": -0.3, "TASK": -0.38}]}, {"quantity": "the energy polarised upwards less downwards, in J/m²", "methods_and_checks": ["Each is a shorted, periodic stack at 0 K, relaxed in r²SCAN+rVV10 in VASP from one domain, with interfaces that the learned potential PET-MAD proposed. The other methods are single points on that structure. The electrodes are strained onto the film, by amounts and in cells that can differ between members. An alloy is one ordered arrangement. A stack with an electrode of pure Fe, Co or Ni has collinear spin, and any other has no spin, even if it's magnetic. These energies have no measured values to be checked against. Faces of nearly the same energy can have very different barriers, and the search can miss a lower one. Between HfO₂, Hf₀.₅Zr₀.₅O₂ and ZrO₂ on one electrode, beyond the usual shift between those films, 30% of the barriers differed by over 0.25 eV (14% of their mean), and the worst by 2.5 eV, which can reverse the change on switching. So such a difference may come from the face that was found, and not from the film or electrode."], "members": [{"member": "1/2 F added for each outermost cation", "note": "The film is reconstructed at the face that the polarisation points towards, which can move a barrier by several tenths of an eV.", "r²SCAN+rVV10": -0.52, "PBEsol": -0.43, "LDA": -0.51, "RPBE": -0.17}, {"member": "1/2 H added for each outermost cation", "r²SCAN+rVV10": 0.0, "PBEsol": 0.01, "LDA": 0.0, "RPBE": 0.05}, {"member": "1/2 N added for each outermost cation", "note": "It has doubts on the k-mesh.", "r²SCAN+rVV10": -0.15, "RPBE": 0.07}, {"member": "1/2 O added and 1/2 H added for each outermost cation", "note": "The film is reconstructed at the face that the polarisation points towards, which can move a barrier by several tenths of an eV.", "r²SCAN+rVV10": -0.35, "LDA": -0.31, "RPBE": -0.14}, {"member": "1/2 O removed and 1/2 F added for each outermost cation", "r²SCAN+rVV10": -0.01, "PBEsol": -0.05, "LDA": -0.07, "RPBE": 0.01}, {"member": "1/2 O removed and 1/2 N added for each outermost cation", "r²SCAN+rVV10": 0.04, "PBEsol": 0.03, "LDA": 0.03, "RPBE": 0.04}]}, {"quantity": "the energy of the change, with the film polarised upwards, in eV for each atom or OH added, removed or replaced, against the gases' molecules", "methods_and_checks": ["Each is a shorted, periodic stack at 0 K, relaxed in r²SCAN+rVV10 in VASP from one domain, with interfaces that the learned potential PET-MAD proposed. The other methods are single points on that structure. The electrodes are strained onto the film, by amounts and in cells that can differ between members. An alloy is one ordered arrangement. A stack with an electrode of pure Fe, Co or Ni has collinear spin, and any other has no spin, even if it's magnetic. These energies have no measured values to be checked against. Faces of nearly the same energy can have very different barriers, and the search can miss a lower one. Between HfO₂, Hf₀.₅Zr₀.₅O₂ and ZrO₂ on one electrode, beyond the usual shift between those films, 30% of the barriers differed by over 0.25 eV (14% of their mean), and the worst by 2.5 eV, which can reverse the change on switching. So such a difference may come from the face that was found, and not from the film or electrode."], "members": [{"member": "1/2 F added for each outermost cation", "note": "The film is reconstructed at the face that the polarisation points towards, which can move a barrier by several tenths of an eV.", "r²SCAN+rVV10": -3.47, "PBEsol": -3.01, "LDA": -3.4, "RPBE": -2.61}, {"member": "1/2 H added for each outermost cation", "r²SCAN+rVV10": -0.42, "PBEsol": -0.41, "LDA": -0.54, "RPBE": -0.15}, {"member": "1/2 N added for each outermost cation", "note": "It has doubts on the k-mesh.", "PBEsol": 0.08, "RPBE": 0.67}, {"member": "1/2 O added and 1/2 H added for each outermost cation", "note": "The film is reconstructed at the face that the polarisation points towards, which can move a barrier by several tenths of an eV.", "r²SCAN+rVV10": -2.82, "PBEsol": -2.67, "LDA": -3.2}, {"member": "1/2 O removed and 1/2 F added for each outermost cation", "r²SCAN+rVV10": -0.63, "RPBE": -0.45}, {"member": "1/2 O removed and 1/2 N added for each outermost cation", "r²SCAN+rVV10": 2.71, "PBEsol": 2.42, "LDA": 2.51, "RPBE": 2.62}]}, {"quantity": "the energy of the change, with the film polarised downwards, in eV for each atom or OH added, removed or replaced, against the gases' molecules", "methods_and_checks": ["Each is a shorted, periodic stack at 0 K, relaxed in r²SCAN+rVV10 in VASP from one domain, with interfaces that the learned potential PET-MAD proposed. The other methods are single points on that structure. The electrodes are strained onto the film, by amounts and in cells that can differ between members. An alloy is one ordered arrangement. A stack with an electrode of pure Fe, Co or Ni has collinear spin, and any other has no spin, even if it's magnetic. These energies have no measured values to be checked against. Faces of nearly the same energy can have very different barriers, and the search can miss a lower one. Between HfO₂, Hf₀.₅Zr₀.₅O₂ and ZrO₂ on one electrode, beyond the usual shift between those films, 30% of the barriers differed by over 0.25 eV (14% of their mean), and the worst by 2.5 eV, which can reverse the change on switching. So such a difference may come from the face that was found, and not from the film or electrode."], "members": [{"member": "1/2 F added for each outermost cation", "note": "The film is reconstructed at the face that the polarisation points towards, which can move a barrier by several tenths of an eV.", "r²SCAN+rVV10": -2.74, "PBEsol": -2.4, "LDA": -2.68, "RPBE": -2.37}, {"member": "1/2 H added for each outermost cation", "r²SCAN+rVV10": -0.42, "PBEsol": -0.43, "LDA": -0.54, "RPBE": -0.23}, {"member": "1/2 N added for each outermost cation", "note": "It has doubts on the k-mesh.", "r²SCAN+rVV10": 0.31, "LDA": 0.01, "RPBE": 0.58}, {"member": "1/2 O added and 1/2 H added for each outermost cation", "note": "The film is reconstructed at the face that the polarisation points towards, which can move a barrier by several tenths of an eV.", "r²SCAN+rVV10": -2.32, "PBEsol": -2.28, "LDA": -2.76, "RPBE": -1.8}, {"member": "1/2 O removed and 1/2 F added for each outermost cation", "r²SCAN+rVV10": -0.62, "PBEsol": -0.4, "LDA": -0.38}, {"member": "1/2 O removed and 1/2 N added for each outermost cation", "r²SCAN+rVV10": 2.65, "PBEsol": 2.38, "LDA": 2.48, "RPBE": 2.57}]}]}